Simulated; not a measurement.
{"formula": "CuC10N2H6I4Cl2", "space_group": "P-1", "property": "magnetic ground state among collinear orders", "method": {"name": "r²SCAN+rVV10", "program": "dft", "known_error": "On insulators without a U in our tests, it told rightly whether a magnet has a net moment or is an antiferromagnet in 124 of 135, missed measured ordered moments by 0.4 μB on average, and gave an order to 9 of 22 that really have none. Its competing phases and elements may have used any of our builds. Put on one zero, their energies agreed within 0.13 meV per atom in nine of ten, but about one magnetic run in fifty ended in another state."}, "notes": ["The moments are spins alone, and a site's is that within a sphere whose radius is about 0.4 of its atom's shortest bond.", "The values with spin–orbit coupling rest on a further run, with no atom moved and the spins started along c. All the others leave it out.", "Without a U, the gap in r²SCAN+rVV10 of a compound with moments on an open d shell can be several times too narrow."], "caution": "Some of these results are doubtful; see the notes after them.", "structure": {"cell": {"a": 6.587, "b": 8.393, "c": 8.775, "alpha": 70.28, "beta": 72.81, "gamma": 88.94}, "sites": [["Cu", "1a", 0, 0, 0], ["C", "2i", 0.065, 0.3949, 0.1807], ["C", "2i", 0.1015, 0.2761, 0.0999], ["C", "2i", 0.1382, 0.6056, 0.7125], ["C", "2i", 0.2513, 0.8346, 0.7817], ["C", "2i", 0.2983, 0.7231, 0.693], ["N", "2i", 0.0539, 0.8345, 0.8825], ["H", "2i", 0.1687, 0.5148, 0.647], ["H", "2i", 0.1923, 0.4858, 0.1621], ["H", "2i", 0.3708, 0.9269, 0.7727], ["I", "2i", 0.407, 0.257, 0.9483], ["I", "2i", 0.3918, 0.2589, 0.4691], ["Cl", "2i", 0.0849, 0.811, 0.2268]], "relaxed_in": "r²SCAN+rVV10", "starting_structure": "a measured one from the Crystallography Open Database"}, "values": {"magnetic_order": "ferromagnetic", "kind_of_order_is_decided_in_this_method": false, "net_moment_μB_per_formula_unit": 1.0, "magnetisation_T": 0.027, "site_moments_μB": {"Cu": 0.58, "N": 0.05, "Cl": 0.1}, "with_spin_orbit": {"sizes_of_spin_moments_μB": {"Cu": 0.57}, "net_spin_moment_μB_per_formula_unit": 1.0}, "without_it_on_the_same_k_points": {"sizes_of_spin_moments_μB": {"Cu": 0.58}, "net_spin_moment_μB_per_formula_unit": 1.0}, "list_of_orders": [{"order": "spins opposed in all of the Cu–Cu pairs at 6.59 Å, all at 8.39 Å and none at 8.78 Å", "energy_meV_per_magnetic_atom": -0.2}, {"order": "spins opposed in all of the Cu–Cu pairs at 6.59 Å, none at 8.39 Å and none at 8.78 Å", "energy_meV_per_magnetic_atom": -0.2}, {"order": "spins opposed in all of the Cu–Cu pairs at 6.59 Å, all at 8.39 Å and all at 8.78 Å", "energy_meV_per_magnetic_atom": -0.1}, {"order": "spins opposed in none of the Cu–Cu pairs at 6.59 Å, all at 8.39 Å and all at 8.78 Å", "energy_meV_per_magnetic_atom": -0.1}, {"order": "parallel spins", "energy_meV_per_magnetic_atom": 0}]}, "ground_state": {"method": "r²SCAN+rVV10", "program": "dft", "energy_above_hull_meV_per_atom": 318}, "notes_on_the_results": {"notes": ["By their coarse meshes of k-points, the list's energies can be several meV off.", "The lowest orders that were compared lie within 1 meV per magnetic atom of each other, so in this method the crystal would order only below about 10 K, if at all, unless other pairs of spins couple more strongly.", "The magnetic order is undecided, since the lowest states are too close to rank with confidence. One of them has opposed spins and no net moment, and the values are for another.", "No state is clearly lower than this one, of those found from nine collinear starts. The list's distances and energies, per Cu, are from rougher runs with fewer k-points, on the structure relaxed from parallel spins. With the full k-points, and relaxed only where that promised a gain, the best other state lies 0.2 meV per Cu lower. That is so slight that parallel spins are shown by convention. The gap depends on the order: in r²SCAN+rVV10 and on the same k-points, another state, with opposed spins and no net moment, has a gap that is 0.08 eV wider. The list leaves out further states, from −0.1 up."]}}